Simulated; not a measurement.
{"series": "Trapped holes in amorphous In–Ga–Zn oxide (In:Ga:Zn = 1:2:1)", "what_changes": "the site", "about": "These values are gathered from the members' own records, and the series may have further members that aren't given here. A pair of members is compared in the methods that have both. The methods disagree on it if two put it in opposite orders, each by more than any stated margin, and it's otherwise too close to tell if one is within that margin. Signs are counted likewise. A percentage is null where the mean size is within the margin. Agreement between methods doesn't show that they're right.", "quantities": [{"quantity": "the level (+2/0) from the conduction edge, in eV", "methods_and_checks": ["Plane-wave PAW DFT in our DFT code, in periodic amorphous cells of about 72 metal atoms that a learned potential quenched and r²SCAN relaxed. r²SCAN found the structures, and the hybrids are single points there. DD-PBE0 has 1/ε∞ of exact exchange, and HISS is a double range-separated hybrid. Each site is an O that was chosen for having the largest share of its cell's highest filled level in r²SCAN. \"HSE06, relaxed\" is no single point, but has each structure converged again in HSE06. At each charge DFT relaxed starting structures about the site. Where a first round of those gave a form of the wanted sort, with an even number of electrons, a learned potential proposed more. The lowest form of that sort was taken, which needn't be the lowest in the cell. Where hops were searched, it then settled, step by step, into any lower minimum that it reaches with its charge kept, either over less than 0.2 eV or, if that minimum is no hop away, by a way no higher than its lowest hop. The film wasn't annealed about it. No atom comes or goes, and charge 0 is the perfect film. At +2 two O are bonded, as a peroxide. The first starts lay within about 3.5 Å of the chosen O, and were followed wherever they relaxed to. At +1 one hole is trapped, within 4.2 Å of the chosen O, and may lie on other atoms. A single hole counts as trapped if two atoms have at least 0.45 of its spin in r²SCAN, by Hirshfeld's moments. r²SCAN tends to spread a hole, and to distort the film too little about it. It may find none where a hybrid would, and the hybrids' single points may bind one too weakly. That, or a missed form, would make the correlation energy U too low. So a hole was also relaxed in HSE06 directly, with the metals pushed back from one O near the defect, and the spin set there. It began from r²SCAN's lowest minimum, or from the form with no hole, and r²SCAN's starts may include its result. In \"HSE06, relaxed\", levels and comparisons between sites take the lower of the two forms, unless that hole went over 4.2 Å away. Where it's over 0.1 eV the lower, those comparisons leave out the other methods' values that involve this charge, as a film's means always do. They leave out those values in every method where HSE06's hole didn't stay at the defect, and r²SCAN's lies over 0.2 eV above one that spread or went elsewhere. A formation energy has the Fermi level at the same method's conduction edge and has Kumagai and Oba's correction for a charge's images. A level (q/q′) is the Fermi level at which those charges' lowest forms tie. Unless they say otherwise, levels are counted from the same method's conduction edge in the perfect cell, with its atoms at rest, so a positive one is in the band. The valence edge is that cell's highest filled level, and a level under it means that the holes would rather be in the band. Two charges' forms may lie at different places, and what is calculated from both then includes the energy of that move. A site that has no such form, as one that traps nothing, has no value. At 30 sites of ten such defects in three compositions, r²SCAN's search was repeated with up to twice the starts and other random shakes. Of their 55 forms, 51 kept their energy within 0.05 eV. The other four differed by 0.3 to 0.5 eV (20 to 35% of r²SCAN's mean gap), two each way, so a search can miss a lower form. In cells four times as large, relaxed again in r²SCAN at the lower cutoff and with no new search, 55 formation energies moved by 0.13 eV, and 39 levels by 0.12 (root mean squares; both about 9% of that gap). Those of charged added O, of two holes and of two trapped electrons moved by up to 0.5. One lone hole spread further there. At the same structures, 16 r²SCAN levels differed in VASP by 0.04 eV, and 47 formation energies by 0.08 (root mean squares; 3 and 6% of that gap). From each method's conduction edge, 27 two-electron levels of added O, and of N, F or Cl in an O's place, lay on average 0.60 eV higher in r²SCAN than in the RPA with G₀W₀'s edge, and 0.42 higher in HSE06 (20 and 14% of G₀W₀'s gap). DD-PBE0's and HISS's differed from the RPA's by 2 and 4% of it (root mean squares). No energy or level of this defect in an amorphous film was compared with a measurement, so those and their trends with composition are unchecked. We found no sound measured energy of a peroxide of In, Ga or Zn. In crystals, the enthalpies of making Li₂O₂, SrO₂ and BaO₂ from their metals' oxides and O₂ were compared with measured ones, at 298 K and with r²SCAN's harmonic modes. HSE06's were too high by 0.29 eV for each added O (a root mean square; 49% of their size), which misses our bar of 0.2 eV, DD-PBE0's by 49%, HISS's by 41% and r²SCAN's by 27%. HSE06's changes between metals were off by 17% of the measured changes, within our bar of 50%. In crystalline β-Ga₂O₃ a spin resonance is put down to a hole that traps itself on one O, though that is disputed. r²SCAN's search found none there, which is a miss. HSE06's direct relaxation was added after that, and so doesn't count, but traps one, with its level 0.14 eV (3% of the gap) over the valence edge. HSE06's gap of amorphous InGaZnO₄ is 21% under measured ones, and DD-PBE0's and HISS's are 8 to 9% over."], "members": [{"member": "cell 1, site 123", "r²SCAN": -1.53, "HSE06": -1.67, "DD-PBE0": -2.11, "HISS": -2.01, "HSE06, relaxed": -1.7}, {"member": "cell 2, site 95", "note": "Its defect led to a lower form of the cell.", "r²SCAN": -1.65, "HSE06": -1.83, "DD-PBE0": -2.29, "HISS": -2.28, "HSE06, relaxed": -1.86}, {"member": "cell 3, site 91", "r²SCAN": -1.81, "HSE06": -2.03, "DD-PBE0": -2.51, "HISS": -2.54, "HSE06, relaxed": -2.05}, {"member": "cell 4, site 93", "r²SCAN": -1.16, "HSE06": -1.35, "DD-PBE0": -1.82, "HISS": -1.82, "HSE06, relaxed": -1.38}, {"member": "cell 5, site 152", "r²SCAN": -1.86, "HSE06": -2.04, "DD-PBE0": -2.5, "HISS": -2.44, "HSE06, relaxed": -2.07}, {"member": "cell 6, site 101", "r²SCAN": -1.4, "HSE06": -1.69, "DD-PBE0": -2.2, "HISS": -2.35, "HSE06, relaxed": -1.73}, {"member": "cell 7, site 148", "r²SCAN": -1.62, "HSE06": -1.82, "DD-PBE0": -2.29, "HISS": -2.31, "HSE06, relaxed": -1.84}, {"member": "cell 8, site 84", "note": "Its defect led to a lower form of the cell.", "r²SCAN": -1.74, "HSE06": -1.96, "DD-PBE0": -2.43, "HISS": -2.49, "HSE06, relaxed": -1.96}], "agreement": {"margin": 0.05, "all methods": {"on_each_member's_sign": {"agree": 8, "disagree": 0}, "on_each_pair's_order": {"agree": 21, "disagree": 2, "too_close_to_tell": 5}}, "HSE06 against r²SCAN": {"on_each_member's_sign": {"agree": 8, "disagree": 0}, "on_each_pair's_order": {"agree": 25, "disagree": 0, "too_close_to_tell": 3}, "mean_difference": -0.202, "mean_absolute_difference_as_percent_of_the_mean_size": 12.7, "mean_absolute_difference_in_changes_between_members_as_percent_of_their_mean_size": 18.1}, "DD-PBE0 against r²SCAN": {"on_each_member's_sign": {"agree": 8, "disagree": 0}, "on_each_pair's_order": {"agree": 25, "disagree": 1, "too_close_to_tell": 2}, "mean_difference": -0.672, "mean_absolute_difference_as_percent_of_the_mean_size": 42.1, "mean_absolute_difference_in_changes_between_members_as_percent_of_their_mean_size": 26.3}, "HISS against r²SCAN": {"on_each_member's_sign": {"agree": 8, "disagree": 0}, "on_each_pair's_order": {"agree": 21, "disagree": 2, "too_close_to_tell": 5}, "mean_difference": -0.684, "mean_absolute_difference_as_percent_of_the_mean_size": 42.8, "mean_absolute_difference_in_changes_between_members_as_percent_of_their_mean_size": 58.7}, "HSE06, relaxed against r²SCAN": {"on_each_member's_sign": {"agree": 8, "disagree": 0}, "on_each_pair's_order": {"agree": 25, "disagree": 0, "too_close_to_tell": 3}, "mean_difference": -0.227, "mean_absolute_difference_as_percent_of_the_mean_size": 14.3, "mean_absolute_difference_in_changes_between_members_as_percent_of_their_mean_size": 17.1}}}, {"quantity": "the level (+2/+1) from the conduction edge, in eV", "methods_and_checks": ["Plane-wave PAW DFT in our DFT code, in periodic amorphous cells of about 72 metal atoms that a learned potential quenched and r²SCAN relaxed. r²SCAN found the structures, and the hybrids are single points there. DD-PBE0 has 1/ε∞ of exact exchange, and HISS is a double range-separated hybrid. Each site is an O that was chosen for having the largest share of its cell's highest filled level in r²SCAN. \"HSE06, relaxed\" is no single point, but has each structure converged again in HSE06. At each charge DFT relaxed starting structures about the site. Where a first round of those gave a form of the wanted sort, with an even number of electrons, a learned potential proposed more. The lowest form of that sort was taken, which needn't be the lowest in the cell. Where hops were searched, it then settled, step by step, into any lower minimum that it reaches with its charge kept, either over less than 0.2 eV or, if that minimum is no hop away, by a way no higher than its lowest hop. The film wasn't annealed about it. No atom comes or goes, and charge 0 is the perfect film. At +2 two O are bonded, as a peroxide. The first starts lay within about 3.5 Å of the chosen O, and were followed wherever they relaxed to. At +1 one hole is trapped, within 4.2 Å of the chosen O, and may lie on other atoms. A single hole counts as trapped if two atoms have at least 0.45 of its spin in r²SCAN, by Hirshfeld's moments. r²SCAN tends to spread a hole, and to distort the film too little about it. It may find none where a hybrid would, and the hybrids' single points may bind one too weakly. That, or a missed form, would make the correlation energy U too low. So a hole was also relaxed in HSE06 directly, with the metals pushed back from one O near the defect, and the spin set there. It began from r²SCAN's lowest minimum, or from the form with no hole, and r²SCAN's starts may include its result. In \"HSE06, relaxed\", levels and comparisons between sites take the lower of the two forms, unless that hole went over 4.2 Å away. Where it's over 0.1 eV the lower, those comparisons leave out the other methods' values that involve this charge, as a film's means always do. They leave out those values in every method where HSE06's hole didn't stay at the defect, and r²SCAN's lies over 0.2 eV above one that spread or went elsewhere. A formation energy has the Fermi level at the same method's conduction edge and has Kumagai and Oba's correction for a charge's images. A level (q/q′) is the Fermi level at which those charges' lowest forms tie. Unless they say otherwise, levels are counted from the same method's conduction edge in the perfect cell, with its atoms at rest, so a positive one is in the band. The valence edge is that cell's highest filled level, and a level under it means that the holes would rather be in the band. Two charges' forms may lie at different places, and what is calculated from both then includes the energy of that move. A site that has no such form, as one that traps nothing, has no value. At 30 sites of ten such defects in three compositions, r²SCAN's search was repeated with up to twice the starts and other random shakes. Of their 55 forms, 51 kept their energy within 0.05 eV. The other four differed by 0.3 to 0.5 eV (20 to 35% of r²SCAN's mean gap), two each way, so a search can miss a lower form. In cells four times as large, relaxed again in r²SCAN at the lower cutoff and with no new search, 55 formation energies moved by 0.13 eV, and 39 levels by 0.12 (root mean squares; both about 9% of that gap). Those of charged added O, of two holes and of two trapped electrons moved by up to 0.5. One lone hole spread further there. At the same structures, 16 r²SCAN levels differed in VASP by 0.04 eV, and 47 formation energies by 0.08 (root mean squares; 3 and 6% of that gap). From each method's conduction edge, 27 two-electron levels of added O, and of N, F or Cl in an O's place, lay on average 0.60 eV higher in r²SCAN than in the RPA with G₀W₀'s edge, and 0.42 higher in HSE06 (20 and 14% of G₀W₀'s gap). DD-PBE0's and HISS's differed from the RPA's by 2 and 4% of it (root mean squares). No energy or level of this defect in an amorphous film was compared with a measurement, so those and their trends with composition are unchecked. We found no sound measured energy of a peroxide of In, Ga or Zn. In crystals, the enthalpies of making Li₂O₂, SrO₂ and BaO₂ from their metals' oxides and O₂ were compared with measured ones, at 298 K and with r²SCAN's harmonic modes. HSE06's were too high by 0.29 eV for each added O (a root mean square; 49% of their size), which misses our bar of 0.2 eV, DD-PBE0's by 49%, HISS's by 41% and r²SCAN's by 27%. HSE06's changes between metals were off by 17% of the measured changes, within our bar of 50%. In crystalline β-Ga₂O₃ a spin resonance is put down to a hole that traps itself on one O, though that is disputed. r²SCAN's search found none there, which is a miss. HSE06's direct relaxation was added after that, and so doesn't count, but traps one, with its level 0.14 eV (3% of the gap) over the valence edge. HSE06's gap of amorphous InGaZnO₄ is 21% under measured ones, and DD-PBE0's and HISS's are 8 to 9% over."], "members": [{"member": "cell 1, site 123", "note": "Its charges' forms lie 2.1 Å apart.", "r²SCAN": -1.28, "HSE06": -0.89, "DD-PBE0": -1.24, "HISS": -1.03, "HSE06, relaxed": -1.05}, {"member": "cell 2, site 95", "note": "Its defect led to a lower form of the cell. Its charges' forms lie 2.2 Å apart.", "HSE06, relaxed": -1.39}, {"member": "cell 3, site 91", "note": "Its charges' forms lie 3.7 Å apart.", "r²SCAN": -1.8, "HSE06": -1.46, "DD-PBE0": -1.87, "HISS": -1.81, "HSE06, relaxed": -1.73}, {"member": "cell 4, site 93", "r²SCAN": -1.04, "HSE06": -1.08, "DD-PBE0": -1.55, "HISS": -1.52, "HSE06, relaxed": -1.11}, {"member": "cell 5, site 152", "note": "Its charges' forms lie 3.7 Å apart.", "HSE06, relaxed": -1.78}, {"member": "cell 6, site 101", "r²SCAN": -1.22, "HSE06": -1.35, "DD-PBE0": -1.86, "HISS": -2.03, "HSE06, relaxed": -1.4}, {"member": "cell 7, site 148", "note": "Its charges' forms lie 4.0 Å apart.", "HSE06, relaxed": -1.37}, {"member": "cell 8, site 84", "note": "Its defect led to a lower form of the cell. Its charges' forms lie 3.7 Å apart.", "HSE06, relaxed": -1.58}], "agreement": {"margin": 0.05, "all methods": {"on_each_member's_sign": {"agree": 4, "disagree": 0}, "on_each_pair's_order": {"agree": 3, "disagree": 3}}, "r²SCAN against HSE06, relaxed": {"on_each_member's_sign": {"agree": 4, "disagree": 0}, "on_each_pair's_order": {"agree": 4, "disagree": 2}, "mean_difference": -0.0125, "mean_absolute_difference_as_percent_of_the_mean_size": 10.4, "mean_absolute_difference_in_changes_between_members_as_percent_of_their_mean_size": 58.8}, "HSE06 against HSE06, relaxed": {"on_each_member's_sign": {"agree": 4, "disagree": 0}, "on_each_pair's_order": {"agree": 6, "disagree": 0}, "mean_difference": 0.127, "mean_absolute_difference_as_percent_of_the_mean_size": 9.6, "mean_absolute_difference_in_changes_between_members_as_percent_of_their_mean_size": 35.6}, "DD-PBE0 against HSE06, relaxed": {"on_each_member's_sign": {"agree": 4, "disagree": 0}, "on_each_pair's_order": {"agree": 5, "disagree": 0, "too_close_to_tell": 1}, "mean_difference": -0.308, "mean_absolute_difference_as_percent_of_the_mean_size": 23.3, "mean_absolute_difference_in_changes_between_members_as_percent_of_their_mean_size": 51.9}, "HISS against HSE06, relaxed": {"on_each_member's_sign": {"agree": 4, "disagree": 0}, "on_each_pair's_order": {"agree": 5, "disagree": 1}, "mean_difference": -0.275, "mean_absolute_difference_as_percent_of_the_mean_size": 21.6, "mean_absolute_difference_in_changes_between_members_as_percent_of_their_mean_size": 97.9}}}, {"quantity": "the level (+1/0) from the conduction edge, in eV", "methods_and_checks": ["Plane-wave PAW DFT in our DFT code, in periodic amorphous cells of about 72 metal atoms that a learned potential quenched and r²SCAN relaxed. r²SCAN found the structures, and the hybrids are single points there. DD-PBE0 has 1/ε∞ of exact exchange, and HISS is a double range-separated hybrid. Each site is an O that was chosen for having the largest share of its cell's highest filled level in r²SCAN. \"HSE06, relaxed\" is no single point, but has each structure converged again in HSE06. At each charge DFT relaxed starting structures about the site. Where a first round of those gave a form of the wanted sort, with an even number of electrons, a learned potential proposed more. The lowest form of that sort was taken, which needn't be the lowest in the cell. Where hops were searched, it then settled, step by step, into any lower minimum that it reaches with its charge kept, either over less than 0.2 eV or, if that minimum is no hop away, by a way no higher than its lowest hop. The film wasn't annealed about it. No atom comes or goes, and charge 0 is the perfect film. At +2 two O are bonded, as a peroxide. The first starts lay within about 3.5 Å of the chosen O, and were followed wherever they relaxed to. At +1 one hole is trapped, within 4.2 Å of the chosen O, and may lie on other atoms. A single hole counts as trapped if two atoms have at least 0.45 of its spin in r²SCAN, by Hirshfeld's moments. r²SCAN tends to spread a hole, and to distort the film too little about it. It may find none where a hybrid would, and the hybrids' single points may bind one too weakly. That, or a missed form, would make the correlation energy U too low. So a hole was also relaxed in HSE06 directly, with the metals pushed back from one O near the defect, and the spin set there. It began from r²SCAN's lowest minimum, or from the form with no hole, and r²SCAN's starts may include its result. In \"HSE06, relaxed\", levels and comparisons between sites take the lower of the two forms, unless that hole went over 4.2 Å away. Where it's over 0.1 eV the lower, those comparisons leave out the other methods' values that involve this charge, as a film's means always do. They leave out those values in every method where HSE06's hole didn't stay at the defect, and r²SCAN's lies over 0.2 eV above one that spread or went elsewhere. A formation energy has the Fermi level at the same method's conduction edge and has Kumagai and Oba's correction for a charge's images. A level (q/q′) is the Fermi level at which those charges' lowest forms tie. Unless they say otherwise, levels are counted from the same method's conduction edge in the perfect cell, with its atoms at rest, so a positive one is in the band. The valence edge is that cell's highest filled level, and a level under it means that the holes would rather be in the band. Two charges' forms may lie at different places, and what is calculated from both then includes the energy of that move. A site that has no such form, as one that traps nothing, has no value. At 30 sites of ten such defects in three compositions, r²SCAN's search was repeated with up to twice the starts and other random shakes. Of their 55 forms, 51 kept their energy within 0.05 eV. The other four differed by 0.3 to 0.5 eV (20 to 35% of r²SCAN's mean gap), two each way, so a search can miss a lower form. In cells four times as large, relaxed again in r²SCAN at the lower cutoff and with no new search, 55 formation energies moved by 0.13 eV, and 39 levels by 0.12 (root mean squares; both about 9% of that gap). Those of charged added O, of two holes and of two trapped electrons moved by up to 0.5. One lone hole spread further there. At the same structures, 16 r²SCAN levels differed in VASP by 0.04 eV, and 47 formation energies by 0.08 (root mean squares; 3 and 6% of that gap). From each method's conduction edge, 27 two-electron levels of added O, and of N, F or Cl in an O's place, lay on average 0.60 eV higher in r²SCAN than in the RPA with G₀W₀'s edge, and 0.42 higher in HSE06 (20 and 14% of G₀W₀'s gap). DD-PBE0's and HISS's differed from the RPA's by 2 and 4% of it (root mean squares). No energy or level of this defect in an amorphous film was compared with a measurement, so those and their trends with composition are unchecked. We found no sound measured energy of a peroxide of In, Ga or Zn. In crystals, the enthalpies of making Li₂O₂, SrO₂ and BaO₂ from their metals' oxides and O₂ were compared with measured ones, at 298 K and with r²SCAN's harmonic modes. HSE06's were too high by 0.29 eV for each added O (a root mean square; 49% of their size), which misses our bar of 0.2 eV, DD-PBE0's by 49%, HISS's by 41% and r²SCAN's by 27%. HSE06's changes between metals were off by 17% of the measured changes, within our bar of 50%. In crystalline β-Ga₂O₃ a spin resonance is put down to a hole that traps itself on one O, though that is disputed. r²SCAN's search found none there, which is a miss. HSE06's direct relaxation was added after that, and so doesn't count, but traps one, with its level 0.14 eV (3% of the gap) over the valence edge. HSE06's gap of amorphous InGaZnO₄ is 21% under measured ones, and DD-PBE0's and HISS's are 8 to 9% over."], "members": [{"member": "cell 1, site 123", "r²SCAN": -1.77, "HSE06": -2.45, "DD-PBE0": -2.99, "HISS": -2.99, "HSE06, relaxed": -2.35}, {"member": "cell 2, site 95", "note": "Its defect led to a lower form of the cell.", "HSE06, relaxed": -2.33}, {"member": "cell 3, site 91", "r²SCAN": -1.82, "HSE06": -2.61, "DD-PBE0": -3.15, "HISS": -3.28, "HSE06, relaxed": -2.38}, {"member": "cell 4, site 93", "r²SCAN": -1.28, "HSE06": -1.63, "DD-PBE0": -2.08, "HISS": -2.13, "HSE06, relaxed": -1.66}, {"member": "cell 5, site 152", "HSE06, relaxed": -2.35}, {"member": "cell 6, site 101", "r²SCAN": -1.57, "HSE06": -2.03, "DD-PBE0": -2.53, "HISS": -2.67, "HSE06, relaxed": -2.06}, {"member": "cell 7, site 148", "HSE06, relaxed": -2.3}, {"member": "cell 8, site 84", "note": "Its defect led to a lower form of the cell.", "HSE06, relaxed": -2.34}], "agreement": {"margin": 0.05, "all methods": {"on_each_member's_sign": {"agree": 4, "disagree": 0}, "on_each_pair's_order": {"agree": 5, "disagree": 0, "too_close_to_tell": 1}}, "r²SCAN against HSE06, relaxed": {"on_each_member's_sign": {"agree": 4, "disagree": 0}, "on_each_pair's_order": {"agree": 5, "disagree": 0, "too_close_to_tell": 1}, "mean_difference": 0.502, "mean_absolute_difference_as_percent_of_the_mean_size": 23.8, "mean_absolute_difference_in_changes_between_members_as_percent_of_their_mean_size": 27.3}, "HSE06 against HSE06, relaxed": {"on_each_member's_sign": {"agree": 4, "disagree": 0}, "on_each_pair's_order": {"agree": 5, "disagree": 0, "too_close_to_tell": 1}, "mean_difference": -0.0675, "mean_absolute_difference_as_percent_of_the_mean_size": 4.6, "mean_absolute_difference_in_changes_between_members_as_percent_of_their_mean_size": 37.1}, "DD-PBE0 against HSE06, relaxed": {"on_each_member's_sign": {"agree": 4, "disagree": 0}, "on_each_pair's_order": {"agree": 5, "disagree": 0, "too_close_to_tell": 1}, "mean_difference": -0.575, "mean_absolute_difference_as_percent_of_the_mean_size": 27.2, "mean_absolute_difference_in_changes_between_members_as_percent_of_their_mean_size": 49.8}, "HISS against HSE06, relaxed": {"on_each_member's_sign": {"agree": 4, "disagree": 0}, "on_each_pair's_order": {"agree": 5, "disagree": 0, "too_close_to_tell": 1}, "mean_difference": -0.655, "mean_absolute_difference_as_percent_of_the_mean_size": 31.0, "mean_absolute_difference_in_changes_between_members_as_percent_of_their_mean_size": 53.9}}}, {"quantity": "the level (+2/0) over the valence edge, in eV", "methods_and_checks": ["Plane-wave PAW DFT in our DFT code, in periodic amorphous cells of about 72 metal atoms that a learned potential quenched and r²SCAN relaxed. r²SCAN found the structures, and the hybrids are single points there. DD-PBE0 has 1/ε∞ of exact exchange, and HISS is a double range-separated hybrid. Each site is an O that was chosen for having the largest share of its cell's highest filled level in r²SCAN. \"HSE06, relaxed\" is no single point, but has each structure converged again in HSE06. At each charge DFT relaxed starting structures about the site. Where a first round of those gave a form of the wanted sort, with an even number of electrons, a learned potential proposed more. The lowest form of that sort was taken, which needn't be the lowest in the cell. Where hops were searched, it then settled, step by step, into any lower minimum that it reaches with its charge kept, either over less than 0.2 eV or, if that minimum is no hop away, by a way no higher than its lowest hop. The film wasn't annealed about it. No atom comes or goes, and charge 0 is the perfect film. At +2 two O are bonded, as a peroxide. The first starts lay within about 3.5 Å of the chosen O, and were followed wherever they relaxed to. At +1 one hole is trapped, within 4.2 Å of the chosen O, and may lie on other atoms. A single hole counts as trapped if two atoms have at least 0.45 of its spin in r²SCAN, by Hirshfeld's moments. r²SCAN tends to spread a hole, and to distort the film too little about it. It may find none where a hybrid would, and the hybrids' single points may bind one too weakly. That, or a missed form, would make the correlation energy U too low. So a hole was also relaxed in HSE06 directly, with the metals pushed back from one O near the defect, and the spin set there. It began from r²SCAN's lowest minimum, or from the form with no hole, and r²SCAN's starts may include its result. In \"HSE06, relaxed\", levels and comparisons between sites take the lower of the two forms, unless that hole went over 4.2 Å away. Where it's over 0.1 eV the lower, those comparisons leave out the other methods' values that involve this charge, as a film's means always do. They leave out those values in every method where HSE06's hole didn't stay at the defect, and r²SCAN's lies over 0.2 eV above one that spread or went elsewhere. A formation energy has the Fermi level at the same method's conduction edge and has Kumagai and Oba's correction for a charge's images. A level (q/q′) is the Fermi level at which those charges' lowest forms tie. Unless they say otherwise, levels are counted from the same method's conduction edge in the perfect cell, with its atoms at rest, so a positive one is in the band. The valence edge is that cell's highest filled level, and a level under it means that the holes would rather be in the band. Two charges' forms may lie at different places, and what is calculated from both then includes the energy of that move. A site that has no such form, as one that traps nothing, has no value. At 30 sites of ten such defects in three compositions, r²SCAN's search was repeated with up to twice the starts and other random shakes. Of their 55 forms, 51 kept their energy within 0.05 eV. The other four differed by 0.3 to 0.5 eV (20 to 35% of r²SCAN's mean gap), two each way, so a search can miss a lower form. In cells four times as large, relaxed again in r²SCAN at the lower cutoff and with no new search, 55 formation energies moved by 0.13 eV, and 39 levels by 0.12 (root mean squares; both about 9% of that gap). Those of charged added O, of two holes and of two trapped electrons moved by up to 0.5. One lone hole spread further there. At the same structures, 16 r²SCAN levels differed in VASP by 0.04 eV, and 47 formation energies by 0.08 (root mean squares; 3 and 6% of that gap). From each method's conduction edge, 27 two-electron levels of added O, and of N, F or Cl in an O's place, lay on average 0.60 eV higher in r²SCAN than in the RPA with G₀W₀'s edge, and 0.42 higher in HSE06 (20 and 14% of G₀W₀'s gap). DD-PBE0's and HISS's differed from the RPA's by 2 and 4% of it (root mean squares). No energy or level of this defect in an amorphous film was compared with a measurement, so those and their trends with composition are unchecked. We found no sound measured energy of a peroxide of In, Ga or Zn. In crystals, the enthalpies of making Li₂O₂, SrO₂ and BaO₂ from their metals' oxides and O₂ were compared with measured ones, at 298 K and with r²SCAN's harmonic modes. HSE06's were too high by 0.29 eV for each added O (a root mean square; 49% of their size), which misses our bar of 0.2 eV, DD-PBE0's by 49%, HISS's by 41% and r²SCAN's by 27%. HSE06's changes between metals were off by 17% of the measured changes, within our bar of 50%. In crystalline β-Ga₂O₃ a spin resonance is put down to a hole that traps itself on one O, though that is disputed. r²SCAN's search found none there, which is a miss. HSE06's direct relaxation was added after that, and so doesn't count, but traps one, with its level 0.14 eV (3% of the gap) over the valence edge. HSE06's gap of amorphous InGaZnO₄ is 21% under measured ones, and DD-PBE0's and HISS's are 8 to 9% over."], "members": [{"member": "cell 1, site 123", "r²SCAN": -0.03, "HSE06": 1.0, "DD-PBE0": 1.63, "HISS": 1.57, "HSE06, relaxed": 1.04}, {"member": "cell 2, site 95", "note": "Its defect led to a lower form of the cell.", "r²SCAN": -0.03, "HSE06": 0.92, "DD-PBE0": 1.52, "HISS": 1.39, "HSE06, relaxed": 0.96}, {"member": "cell 3, site 91", "r²SCAN": -0.13, "HSE06": 0.78, "DD-PBE0": 1.37, "HISS": 1.23, "HSE06, relaxed": 0.79}, {"member": "cell 4, site 93", "r²SCAN": 0.25, "HSE06": 1.21, "DD-PBE0": 1.82, "HISS": 1.67, "HSE06, relaxed": 1.22}, {"member": "cell 5, site 152", "r²SCAN": -0.28, "HSE06": 0.69, "DD-PBE0": 1.3, "HISS": 1.18, "HSE06, relaxed": 0.7}, {"member": "cell 6, site 101", "r²SCAN": 0.24, "HSE06": 1.05, "DD-PBE0": 1.61, "HISS": 1.37, "HSE06, relaxed": 1.09}, {"member": "cell 7, site 148", "r²SCAN": 0.01, "HSE06": 0.95, "DD-PBE0": 1.55, "HISS": 1.43, "HSE06, relaxed": 0.98}, {"member": "cell 8, site 84", "note": "Its defect led to a lower form of the cell.", "r²SCAN": -0.15, "HSE06": 0.79, "DD-PBE0": 1.39, "HISS": 1.21, "HSE06, relaxed": 0.83}], "agreement": {"margin": 0.05, "all methods": {"on_each_member's_sign": {"agree": 2, "disagree": 3, "too_close_to_tell": 3}, "on_each_pair's_order": {"agree": 18, "disagree": 2, "too_close_to_tell": 8}}, "HSE06 against r²SCAN": {"on_each_member's_sign": {"agree": 2, "disagree": 3, "too_close_to_tell": 3}, "on_each_pair's_order": {"agree": 22, "disagree": 0, "too_close_to_tell": 6}, "mean_difference": 0.939, "mean_absolute_difference_as_percent_of_the_mean_size": 670.5, "mean_absolute_difference_in_changes_between_members_as_percent_of_their_mean_size": 31.4}, "DD-PBE0 against r²SCAN": {"on_each_member's_sign": {"agree": 2, "disagree": 3, "too_close_to_tell": 3}, "on_each_pair's_order": {"agree": 22, "disagree": 0, "too_close_to_tell": 6}, "mean_difference": 1.54, "mean_absolute_difference_as_percent_of_the_mean_size": 1099.1, "mean_absolute_difference_in_changes_between_members_as_percent_of_their_mean_size": 41.6}, "HISS against r²SCAN": {"on_each_member's_sign": {"agree": 2, "disagree": 3, "too_close_to_tell": 3}, "on_each_pair's_order": {"agree": 18, "disagree": 2, "too_close_to_tell": 8}, "mean_difference": 1.4, "mean_absolute_difference_as_percent_of_the_mean_size": 997.3, "mean_absolute_difference_in_changes_between_members_as_percent_of_their_mean_size": 65.3}, "HSE06, relaxed against r²SCAN": {"on_each_member's_sign": {"agree": 2, "disagree": 3, "too_close_to_tell": 3}, "on_each_pair's_order": {"agree": 22, "disagree": 0, "too_close_to_tell": 6}, "mean_difference": 0.966, "mean_absolute_difference_as_percent_of_the_mean_size": 690.2, "mean_absolute_difference_in_changes_between_members_as_percent_of_their_mean_size": 31.7}}}, {"quantity": "the level (+2/+1) over the valence edge, in eV", "methods_and_checks": ["Plane-wave PAW DFT in our DFT code, in periodic amorphous cells of about 72 metal atoms that a learned potential quenched and r²SCAN relaxed. r²SCAN found the structures, and the hybrids are single points there. DD-PBE0 has 1/ε∞ of exact exchange, and HISS is a double range-separated hybrid. Each site is an O that was chosen for having the largest share of its cell's highest filled level in r²SCAN. \"HSE06, relaxed\" is no single point, but has each structure converged again in HSE06. At each charge DFT relaxed starting structures about the site. Where a first round of those gave a form of the wanted sort, with an even number of electrons, a learned potential proposed more. The lowest form of that sort was taken, which needn't be the lowest in the cell. Where hops were searched, it then settled, step by step, into any lower minimum that it reaches with its charge kept, either over less than 0.2 eV or, if that minimum is no hop away, by a way no higher than its lowest hop. The film wasn't annealed about it. No atom comes or goes, and charge 0 is the perfect film. At +2 two O are bonded, as a peroxide. The first starts lay within about 3.5 Å of the chosen O, and were followed wherever they relaxed to. At +1 one hole is trapped, within 4.2 Å of the chosen O, and may lie on other atoms. A single hole counts as trapped if two atoms have at least 0.45 of its spin in r²SCAN, by Hirshfeld's moments. r²SCAN tends to spread a hole, and to distort the film too little about it. It may find none where a hybrid would, and the hybrids' single points may bind one too weakly. That, or a missed form, would make the correlation energy U too low. So a hole was also relaxed in HSE06 directly, with the metals pushed back from one O near the defect, and the spin set there. It began from r²SCAN's lowest minimum, or from the form with no hole, and r²SCAN's starts may include its result. In \"HSE06, relaxed\", levels and comparisons between sites take the lower of the two forms, unless that hole went over 4.2 Å away. Where it's over 0.1 eV the lower, those comparisons leave out the other methods' values that involve this charge, as a film's means always do. They leave out those values in every method where HSE06's hole didn't stay at the defect, and r²SCAN's lies over 0.2 eV above one that spread or went elsewhere. A formation energy has the Fermi level at the same method's conduction edge and has Kumagai and Oba's correction for a charge's images. A level (q/q′) is the Fermi level at which those charges' lowest forms tie. Unless they say otherwise, levels are counted from the same method's conduction edge in the perfect cell, with its atoms at rest, so a positive one is in the band. The valence edge is that cell's highest filled level, and a level under it means that the holes would rather be in the band. Two charges' forms may lie at different places, and what is calculated from both then includes the energy of that move. A site that has no such form, as one that traps nothing, has no value. At 30 sites of ten such defects in three compositions, r²SCAN's search was repeated with up to twice the starts and other random shakes. Of their 55 forms, 51 kept their energy within 0.05 eV. The other four differed by 0.3 to 0.5 eV (20 to 35% of r²SCAN's mean gap), two each way, so a search can miss a lower form. In cells four times as large, relaxed again in r²SCAN at the lower cutoff and with no new search, 55 formation energies moved by 0.13 eV, and 39 levels by 0.12 (root mean squares; both about 9% of that gap). Those of charged added O, of two holes and of two trapped electrons moved by up to 0.5. One lone hole spread further there. At the same structures, 16 r²SCAN levels differed in VASP by 0.04 eV, and 47 formation energies by 0.08 (root mean squares; 3 and 6% of that gap). From each method's conduction edge, 27 two-electron levels of added O, and of N, F or Cl in an O's place, lay on average 0.60 eV higher in r²SCAN than in the RPA with G₀W₀'s edge, and 0.42 higher in HSE06 (20 and 14% of G₀W₀'s gap). DD-PBE0's and HISS's differed from the RPA's by 2 and 4% of it (root mean squares). No energy or level of this defect in an amorphous film was compared with a measurement, so those and their trends with composition are unchecked. We found no sound measured energy of a peroxide of In, Ga or Zn. In crystals, the enthalpies of making Li₂O₂, SrO₂ and BaO₂ from their metals' oxides and O₂ were compared with measured ones, at 298 K and with r²SCAN's harmonic modes. HSE06's were too high by 0.29 eV for each added O (a root mean square; 49% of their size), which misses our bar of 0.2 eV, DD-PBE0's by 49%, HISS's by 41% and r²SCAN's by 27%. HSE06's changes between metals were off by 17% of the measured changes, within our bar of 50%. In crystalline β-Ga₂O₃ a spin resonance is put down to a hole that traps itself on one O, though that is disputed. r²SCAN's search found none there, which is a miss. HSE06's direct relaxation was added after that, and so doesn't count, but traps one, with its level 0.14 eV (3% of the gap) over the valence edge. HSE06's gap of amorphous InGaZnO₄ is 21% under measured ones, and DD-PBE0's and HISS's are 8 to 9% over."], "members": [{"member": "cell 1, site 123", "note": "Its charges' forms lie 2.1 Å apart.", "r²SCAN": 0.21, "HSE06": 1.79, "DD-PBE0": 2.5, "HISS": 2.56, "HSE06, relaxed": 1.69}, {"member": "cell 2, site 95", "note": "Its defect led to a lower form of the cell. Its charges' forms lie 2.2 Å apart.", "HSE06, relaxed": 1.43}, {"member": "cell 3, site 91", "note": "Its charges' forms lie 3.7 Å apart.", "r²SCAN": -0.13, "HSE06": 1.36, "DD-PBE0": 2.01, "HISS": 1.96, "HSE06, relaxed": 1.12}, {"member": "cell 4, site 93", "r²SCAN": 0.36, "HSE06": 1.48, "DD-PBE0": 2.09, "HISS": 1.98, "HSE06, relaxed": 1.5}, {"member": "cell 5, site 152", "note": "Its charges' forms lie 3.7 Å apart.", "HSE06, relaxed": 0.99}, {"member": "cell 6, site 101", "r²SCAN": 0.41, "HSE06": 1.4, "DD-PBE0": 1.95, "HISS": 1.68, "HSE06, relaxed": 1.42}, {"member": "cell 7, site 148", "note": "Its charges' forms lie 4.0 Å apart.", "HSE06, relaxed": 1.45}, {"member": "cell 8, site 84", "note": "Its defect led to a lower form of the cell. Its charges' forms lie 3.7 Å apart.", "HSE06, relaxed": 1.2}], "agreement": {"margin": 0.05, "all methods": {"on_each_member's_sign": {"agree": 3, "disagree": 1}, "on_each_pair's_order": {"agree": 1, "disagree": 3, "too_close_to_tell": 2}}, "r²SCAN against HSE06, relaxed": {"on_each_member's_sign": {"agree": 3, "disagree": 1}, "on_each_pair's_order": {"agree": 3, "disagree": 2, "too_close_to_tell": 1}, "mean_difference": -1.22, "mean_absolute_difference_as_percent_of_the_mean_size": 85.2, "mean_absolute_difference_in_changes_between_members_as_percent_of_their_mean_size": 84.9}, "HSE06 against HSE06, relaxed": {"on_each_member's_sign": {"agree": 4, "disagree": 0}, "on_each_pair's_order": {"agree": 5, "disagree": 0, "too_close_to_tell": 1}, "mean_difference": 0.075, "mean_absolute_difference_as_percent_of_the_mean_size": 6.6, "mean_absolute_difference_in_changes_between_members_as_percent_of_their_mean_size": 50.3}, "DD-PBE0 against HSE06, relaxed": {"on_each_member's_sign": {"agree": 4, "disagree": 0}, "on_each_pair's_order": {"agree": 5, "disagree": 1}, "mean_difference": 0.705, "mean_absolute_difference_as_percent_of_the_mean_size": 49.2, "mean_absolute_difference_in_changes_between_members_as_percent_of_their_mean_size": 72.6}, "HISS against HSE06, relaxed": {"on_each_member's_sign": {"agree": 4, "disagree": 0}, "on_each_pair's_order": {"agree": 4, "disagree": 1, "too_close_to_tell": 1}, "mean_difference": 0.613, "mean_absolute_difference_as_percent_of_the_mean_size": 42.8, "mean_absolute_difference_in_changes_between_members_as_percent_of_their_mean_size": 122.3}}}, {"quantity": "the level (+1/0) over the valence edge, in eV", "methods_and_checks": ["Plane-wave PAW DFT in our DFT code, in periodic amorphous cells of about 72 metal atoms that a learned potential quenched and r²SCAN relaxed. r²SCAN found the structures, and the hybrids are single points there. DD-PBE0 has 1/ε∞ of exact exchange, and HISS is a double range-separated hybrid. Each site is an O that was chosen for having the largest share of its cell's highest filled level in r²SCAN. \"HSE06, relaxed\" is no single point, but has each structure converged again in HSE06. At each charge DFT relaxed starting structures about the site. Where a first round of those gave a form of the wanted sort, with an even number of electrons, a learned potential proposed more. The lowest form of that sort was taken, which needn't be the lowest in the cell. Where hops were searched, it then settled, step by step, into any lower minimum that it reaches with its charge kept, either over less than 0.2 eV or, if that minimum is no hop away, by a way no higher than its lowest hop. The film wasn't annealed about it. No atom comes or goes, and charge 0 is the perfect film. At +2 two O are bonded, as a peroxide. The first starts lay within about 3.5 Å of the chosen O, and were followed wherever they relaxed to. At +1 one hole is trapped, within 4.2 Å of the chosen O, and may lie on other atoms. A single hole counts as trapped if two atoms have at least 0.45 of its spin in r²SCAN, by Hirshfeld's moments. r²SCAN tends to spread a hole, and to distort the film too little about it. It may find none where a hybrid would, and the hybrids' single points may bind one too weakly. That, or a missed form, would make the correlation energy U too low. So a hole was also relaxed in HSE06 directly, with the metals pushed back from one O near the defect, and the spin set there. It began from r²SCAN's lowest minimum, or from the form with no hole, and r²SCAN's starts may include its result. In \"HSE06, relaxed\", levels and comparisons between sites take the lower of the two forms, unless that hole went over 4.2 Å away. Where it's over 0.1 eV the lower, those comparisons leave out the other methods' values that involve this charge, as a film's means always do. They leave out those values in every method where HSE06's hole didn't stay at the defect, and r²SCAN's lies over 0.2 eV above one that spread or went elsewhere. A formation energy has the Fermi level at the same method's conduction edge and has Kumagai and Oba's correction for a charge's images. A level (q/q′) is the Fermi level at which those charges' lowest forms tie. Unless they say otherwise, levels are counted from the same method's conduction edge in the perfect cell, with its atoms at rest, so a positive one is in the band. The valence edge is that cell's highest filled level, and a level under it means that the holes would rather be in the band. Two charges' forms may lie at different places, and what is calculated from both then includes the energy of that move. A site that has no such form, as one that traps nothing, has no value. At 30 sites of ten such defects in three compositions, r²SCAN's search was repeated with up to twice the starts and other random shakes. Of their 55 forms, 51 kept their energy within 0.05 eV. The other four differed by 0.3 to 0.5 eV (20 to 35% of r²SCAN's mean gap), two each way, so a search can miss a lower form. In cells four times as large, relaxed again in r²SCAN at the lower cutoff and with no new search, 55 formation energies moved by 0.13 eV, and 39 levels by 0.12 (root mean squares; both about 9% of that gap). Those of charged added O, of two holes and of two trapped electrons moved by up to 0.5. One lone hole spread further there. At the same structures, 16 r²SCAN levels differed in VASP by 0.04 eV, and 47 formation energies by 0.08 (root mean squares; 3 and 6% of that gap). From each method's conduction edge, 27 two-electron levels of added O, and of N, F or Cl in an O's place, lay on average 0.60 eV higher in r²SCAN than in the RPA with G₀W₀'s edge, and 0.42 higher in HSE06 (20 and 14% of G₀W₀'s gap). DD-PBE0's and HISS's differed from the RPA's by 2 and 4% of it (root mean squares). No energy or level of this defect in an amorphous film was compared with a measurement, so those and their trends with composition are unchecked. We found no sound measured energy of a peroxide of In, Ga or Zn. In crystals, the enthalpies of making Li₂O₂, SrO₂ and BaO₂ from their metals' oxides and O₂ were compared with measured ones, at 298 K and with r²SCAN's harmonic modes. HSE06's were too high by 0.29 eV for each added O (a root mean square; 49% of their size), which misses our bar of 0.2 eV, DD-PBE0's by 49%, HISS's by 41% and r²SCAN's by 27%. HSE06's changes between metals were off by 17% of the measured changes, within our bar of 50%. In crystalline β-Ga₂O₃ a spin resonance is put down to a hole that traps itself on one O, though that is disputed. r²SCAN's search found none there, which is a miss. HSE06's direct relaxation was added after that, and so doesn't count, but traps one, with its level 0.14 eV (3% of the gap) over the valence edge. HSE06's gap of amorphous InGaZnO₄ is 21% under measured ones, and DD-PBE0's and HISS's are 8 to 9% over."], "members": [{"member": "cell 1, site 123", "r²SCAN": -0.27, "HSE06": 0.22, "DD-PBE0": 0.76, "HISS": 0.59, "HSE06, relaxed": 0.39}, {"member": "cell 2, site 95", "note": "Its defect led to a lower form of the cell.", "HSE06, relaxed": 0.48}, {"member": "cell 3, site 91", "r²SCAN": -0.14, "HSE06": 0.2, "DD-PBE0": 0.73, "HISS": 0.49, "HSE06, relaxed": 0.46}, {"member": "cell 4, site 93", "r²SCAN": 0.13, "HSE06": 0.94, "DD-PBE0": 1.55, "HISS": 1.36, "HSE06, relaxed": 0.94}, {"member": "cell 5, site 152", "HSE06, relaxed": 0.41}, {"member": "cell 6, site 101", "r²SCAN": 0.06, "HSE06": 0.71, "DD-PBE0": 1.28, "HISS": 1.05, "HSE06, relaxed": 0.76}, {"member": "cell 7, site 148", "HSE06, relaxed": 0.52}, {"member": "cell 8, site 84", "note": "Its defect led to a lower form of the cell.", "HSE06, relaxed": 0.45}], "agreement": {"margin": 0.05, "all methods": {"on_each_member's_sign": {"agree": 2, "disagree": 2}, "on_each_pair's_order": {"agree": 5, "disagree": 1}}, "r²SCAN against HSE06, relaxed": {"on_each_member's_sign": {"agree": 2, "disagree": 2}, "on_each_pair's_order": {"agree": 6, "disagree": 0}, "mean_difference": -0.693, "mean_absolute_difference_as_percent_of_the_mean_size": 108.6, "mean_absolute_difference_in_changes_between_members_as_percent_of_their_mean_size": 34.4}, "HSE06 against HSE06, relaxed": {"on_each_member's_sign": {"agree": 4, "disagree": 0}, "on_each_pair's_order": {"agree": 5, "disagree": 0, "too_close_to_tell": 1}, "mean_difference": -0.12, "mean_absolute_difference_as_percent_of_the_mean_size": 18.8, "mean_absolute_difference_in_changes_between_members_as_percent_of_their_mean_size": 46.2}, "DD-PBE0 against HSE06, relaxed": {"on_each_member's_sign": {"agree": 4, "disagree": 0}, "on_each_pair's_order": {"agree": 5, "disagree": 0, "too_close_to_tell": 1}, "mean_difference": 0.443, "mean_absolute_difference_as_percent_of_the_mean_size": 69.4, "mean_absolute_difference_in_changes_between_members_as_percent_of_their_mean_size": 60.0}, "HISS against HSE06, relaxed": {"on_each_member's_sign": {"agree": 4, "disagree": 0}, "on_each_pair's_order": {"agree": 5, "disagree": 1}, "mean_difference": 0.235, "mean_absolute_difference_as_percent_of_the_mean_size": 36.9, "mean_absolute_difference_in_changes_between_members_as_percent_of_their_mean_size": 64.6}}}, {"quantity": "the correlation energy U, which is the second electron's level less the first's, in eV", "methods_and_checks": ["Plane-wave PAW DFT in our DFT code, in periodic amorphous cells of about 72 metal atoms that a learned potential quenched and r²SCAN relaxed. r²SCAN found the structures, and the hybrids are single points there. DD-PBE0 has 1/ε∞ of exact exchange, and HISS is a double range-separated hybrid. Each site is an O that was chosen for having the largest share of its cell's highest filled level in r²SCAN. \"HSE06, relaxed\" is no single point, but has each structure converged again in HSE06. At each charge DFT relaxed starting structures about the site. Where a first round of those gave a form of the wanted sort, with an even number of electrons, a learned potential proposed more. The lowest form of that sort was taken, which needn't be the lowest in the cell. Where hops were searched, it then settled, step by step, into any lower minimum that it reaches with its charge kept, either over less than 0.2 eV or, if that minimum is no hop away, by a way no higher than its lowest hop. The film wasn't annealed about it. No atom comes or goes, and charge 0 is the perfect film. At +2 two O are bonded, as a peroxide. The first starts lay within about 3.5 Å of the chosen O, and were followed wherever they relaxed to. At +1 one hole is trapped, within 4.2 Å of the chosen O, and may lie on other atoms. A single hole counts as trapped if two atoms have at least 0.45 of its spin in r²SCAN, by Hirshfeld's moments. r²SCAN tends to spread a hole, and to distort the film too little about it. It may find none where a hybrid would, and the hybrids' single points may bind one too weakly. That, or a missed form, would make the correlation energy U too low. So a hole was also relaxed in HSE06 directly, with the metals pushed back from one O near the defect, and the spin set there. It began from r²SCAN's lowest minimum, or from the form with no hole, and r²SCAN's starts may include its result. In \"HSE06, relaxed\", levels and comparisons between sites take the lower of the two forms, unless that hole went over 4.2 Å away. Where it's over 0.1 eV the lower, those comparisons leave out the other methods' values that involve this charge, as a film's means always do. They leave out those values in every method where HSE06's hole didn't stay at the defect, and r²SCAN's lies over 0.2 eV above one that spread or went elsewhere. A formation energy has the Fermi level at the same method's conduction edge and has Kumagai and Oba's correction for a charge's images. A level (q/q′) is the Fermi level at which those charges' lowest forms tie. Unless they say otherwise, levels are counted from the same method's conduction edge in the perfect cell, with its atoms at rest, so a positive one is in the band. The valence edge is that cell's highest filled level, and a level under it means that the holes would rather be in the band. Two charges' forms may lie at different places, and what is calculated from both then includes the energy of that move. A site that has no such form, as one that traps nothing, has no value. At 30 sites of ten such defects in three compositions, r²SCAN's search was repeated with up to twice the starts and other random shakes. Of their 55 forms, 51 kept their energy within 0.05 eV. The other four differed by 0.3 to 0.5 eV (20 to 35% of r²SCAN's mean gap), two each way, so a search can miss a lower form. In cells four times as large, relaxed again in r²SCAN at the lower cutoff and with no new search, 55 formation energies moved by 0.13 eV, and 39 levels by 0.12 (root mean squares; both about 9% of that gap). Those of charged added O, of two holes and of two trapped electrons moved by up to 0.5. One lone hole spread further there. At the same structures, 16 r²SCAN levels differed in VASP by 0.04 eV, and 47 formation energies by 0.08 (root mean squares; 3 and 6% of that gap). From each method's conduction edge, 27 two-electron levels of added O, and of N, F or Cl in an O's place, lay on average 0.60 eV higher in r²SCAN than in the RPA with G₀W₀'s edge, and 0.42 higher in HSE06 (20 and 14% of G₀W₀'s gap). DD-PBE0's and HISS's differed from the RPA's by 2 and 4% of it (root mean squares). No energy or level of this defect in an amorphous film was compared with a measurement, so those and their trends with composition are unchecked. We found no sound measured energy of a peroxide of In, Ga or Zn. In crystals, the enthalpies of making Li₂O₂, SrO₂ and BaO₂ from their metals' oxides and O₂ were compared with measured ones, at 298 K and with r²SCAN's harmonic modes. HSE06's were too high by 0.29 eV for each added O (a root mean square; 49% of their size), which misses our bar of 0.2 eV, DD-PBE0's by 49%, HISS's by 41% and r²SCAN's by 27%. HSE06's changes between metals were off by 17% of the measured changes, within our bar of 50%. In crystalline β-Ga₂O₃ a spin resonance is put down to a hole that traps itself on one O, though that is disputed. r²SCAN's search found none there, which is a miss. HSE06's direct relaxation was added after that, and so doesn't count, but traps one, with its level 0.14 eV (3% of the gap) over the valence edge. HSE06's gap of amorphous InGaZnO₄ is 21% under measured ones, and DD-PBE0's and HISS's are 8 to 9% over."], "members": [{"member": "cell 1, site 123", "note": "Its charges' forms lie 2.1 Å apart.", "r²SCAN": -0.48, "HSE06": -1.57, "DD-PBE0": -1.74, "HISS": -1.97, "HSE06, relaxed": -1.3}, {"member": "cell 2, site 95", "note": "Its defect led to a lower form of the cell. Its charges' forms lie 2.2 Å apart.", "HSE06, relaxed": -0.94}, {"member": "cell 3, site 91", "note": "Its charges' forms lie 3.7 Å apart.", "r²SCAN": -0.01, "HSE06": -1.16, "DD-PBE0": -1.29, "HISS": -1.47, "HSE06, relaxed": -0.66}, {"member": "cell 4, site 93", "r²SCAN": -0.23, "HSE06": -0.55, "DD-PBE0": -0.54, "HISS": -0.62, "HSE06, relaxed": -0.56}, {"member": "cell 5, site 152", "note": "Its charges' forms lie 3.7 Å apart.", "HSE06, relaxed": -0.58}, {"member": "cell 6, site 101", "r²SCAN": -0.35, "HSE06": -0.68, "DD-PBE0": -0.67, "HISS": -0.63, "HSE06, relaxed": -0.66}, {"member": "cell 7, site 148", "note": "Its charges' forms lie 4.0 Å apart.", "HSE06, relaxed": -0.93}, {"member": "cell 8, site 84", "note": "Its defect led to a lower form of the cell. Its charges' forms lie 3.7 Å apart.", "HSE06, relaxed": -0.76}], "agreement": {"margin": 0.05, "all methods": {"on_each_member's_sign": {"agree": 3, "disagree": 0, "too_close_to_tell": 1}, "on_each_pair's_order": {"agree": 3, "disagree": 2, "too_close_to_tell": 1}}, "r²SCAN against HSE06, relaxed": {"on_each_member's_sign": {"agree": 3, "disagree": 0, "too_close_to_tell": 1}, "on_each_pair's_order": {"agree": 4, "disagree": 1, "too_close_to_tell": 1}, "mean_difference": 0.528, "mean_absolute_difference_as_percent_of_the_mean_size": 66.4, "mean_absolute_difference_in_changes_between_members_as_percent_of_their_mean_size": 83.3}, "HSE06 against HSE06, relaxed": {"on_each_member's_sign": {"agree": 4, "disagree": 0}, "on_each_pair's_order": {"agree": 5, "disagree": 0, "too_close_to_tell": 1}, "mean_difference": -0.195, "mean_absolute_difference_as_percent_of_the_mean_size": 25.2, "mean_absolute_difference_in_changes_between_members_as_percent_of_their_mean_size": 80.2}, "DD-PBE0 against HSE06, relaxed": {"on_each_member's_sign": {"agree": 4, "disagree": 0}, "on_each_pair's_order": {"agree": 5, "disagree": 0, "too_close_to_tell": 1}, "mean_difference": -0.265, "mean_absolute_difference_as_percent_of_the_mean_size": 34.6, "mean_absolute_difference_in_changes_between_members_as_percent_of_their_mean_size": 107.2}, "HISS against HSE06, relaxed": {"on_each_member's_sign": {"agree": 4, "disagree": 0}, "on_each_pair's_order": {"agree": 4, "disagree": 0, "too_close_to_tell": 2}, "mean_difference": -0.377, "mean_absolute_difference_as_percent_of_the_mean_size": 49.4, "mean_absolute_difference_in_changes_between_members_as_percent_of_their_mean_size": 141.0}}}, {"quantity": "the formation energy at charge +2, in eV", "methods_and_checks": ["Plane-wave PAW DFT in our DFT code, in periodic amorphous cells of about 72 metal atoms that a learned potential quenched and r²SCAN relaxed. r²SCAN found the structures, and the hybrids are single points there. DD-PBE0 has 1/ε∞ of exact exchange, and HISS is a double range-separated hybrid. Each site is an O that was chosen for having the largest share of its cell's highest filled level in r²SCAN. \"HSE06, relaxed\" is no single point, but has each structure converged again in HSE06. At each charge DFT relaxed starting structures about the site. Where a first round of those gave a form of the wanted sort, with an even number of electrons, a learned potential proposed more. The lowest form of that sort was taken, which needn't be the lowest in the cell. Where hops were searched, it then settled, step by step, into any lower minimum that it reaches with its charge kept, either over less than 0.2 eV or, if that minimum is no hop away, by a way no higher than its lowest hop. The film wasn't annealed about it. No atom comes or goes, and charge 0 is the perfect film. At +2 two O are bonded, as a peroxide. The first starts lay within about 3.5 Å of the chosen O, and were followed wherever they relaxed to. At +1 one hole is trapped, within 4.2 Å of the chosen O, and may lie on other atoms. A single hole counts as trapped if two atoms have at least 0.45 of its spin in r²SCAN, by Hirshfeld's moments. r²SCAN tends to spread a hole, and to distort the film too little about it. It may find none where a hybrid would, and the hybrids' single points may bind one too weakly. That, or a missed form, would make the correlation energy U too low. So a hole was also relaxed in HSE06 directly, with the metals pushed back from one O near the defect, and the spin set there. It began from r²SCAN's lowest minimum, or from the form with no hole, and r²SCAN's starts may include its result. In \"HSE06, relaxed\", levels and comparisons between sites take the lower of the two forms, unless that hole went over 4.2 Å away. Where it's over 0.1 eV the lower, those comparisons leave out the other methods' values that involve this charge, as a film's means always do. They leave out those values in every method where HSE06's hole didn't stay at the defect, and r²SCAN's lies over 0.2 eV above one that spread or went elsewhere. A formation energy has the Fermi level at the same method's conduction edge and has Kumagai and Oba's correction for a charge's images. A level (q/q′) is the Fermi level at which those charges' lowest forms tie. Unless they say otherwise, levels are counted from the same method's conduction edge in the perfect cell, with its atoms at rest, so a positive one is in the band. The valence edge is that cell's highest filled level, and a level under it means that the holes would rather be in the band. Two charges' forms may lie at different places, and what is calculated from both then includes the energy of that move. A site that has no such form, as one that traps nothing, has no value. At 30 sites of ten such defects in three compositions, r²SCAN's search was repeated with up to twice the starts and other random shakes. Of their 55 forms, 51 kept their energy within 0.05 eV. The other four differed by 0.3 to 0.5 eV (20 to 35% of r²SCAN's mean gap), two each way, so a search can miss a lower form. In cells four times as large, relaxed again in r²SCAN at the lower cutoff and with no new search, 55 formation energies moved by 0.13 eV, and 39 levels by 0.12 (root mean squares; both about 9% of that gap). Those of charged added O, of two holes and of two trapped electrons moved by up to 0.5. One lone hole spread further there. At the same structures, 16 r²SCAN levels differed in VASP by 0.04 eV, and 47 formation energies by 0.08 (root mean squares; 3 and 6% of that gap). From each method's conduction edge, 27 two-electron levels of added O, and of N, F or Cl in an O's place, lay on average 0.60 eV higher in r²SCAN than in the RPA with G₀W₀'s edge, and 0.42 higher in HSE06 (20 and 14% of G₀W₀'s gap). DD-PBE0's and HISS's differed from the RPA's by 2 and 4% of it (root mean squares). No energy or level of this defect in an amorphous film was compared with a measurement, so those and their trends with composition are unchecked. We found no sound measured energy of a peroxide of In, Ga or Zn. In crystals, the enthalpies of making Li₂O₂, SrO₂ and BaO₂ from their metals' oxides and O₂ were compared with measured ones, at 298 K and with r²SCAN's harmonic modes. HSE06's were too high by 0.29 eV for each added O (a root mean square; 49% of their size), which misses our bar of 0.2 eV, DD-PBE0's by 49%, HISS's by 41% and r²SCAN's by 27%. HSE06's changes between metals were off by 17% of the measured changes, within our bar of 50%. In crystalline β-Ga₂O₃ a spin resonance is put down to a hole that traps itself on one O, though that is disputed. r²SCAN's search found none there, which is a miss. HSE06's direct relaxation was added after that, and so doesn't count, but traps one, with its level 0.14 eV (3% of the gap) over the valence edge. HSE06's gap of amorphous InGaZnO₄ is 21% under measured ones, and DD-PBE0's and HISS's are 8 to 9% over."], "members": [{"member": "cell 1, site 123", "r²SCAN": 3.05, "HSE06": 3.34, "DD-PBE0": 4.23, "HISS": 4.02, "HSE06, relaxed": 3.4}, {"member": "cell 2, site 95", "note": "Its defect led to a lower form of the cell.", "r²SCAN": 3.29, "HSE06": 3.66, "DD-PBE0": 4.59, "HISS": 4.55, "HSE06, relaxed": 3.72}, {"member": "cell 3, site 91", "r²SCAN": 3.62, "HSE06": 4.07, "DD-PBE0": 5.02, "HISS": 5.09, "HSE06, relaxed": 4.11}, {"member": "cell 4, site 93", "r²SCAN": 2.32, "HSE06": 2.71, "DD-PBE0": 3.63, "HISS": 3.65, "HSE06, relaxed": 2.77}, {"member": "cell 5, site 152", "r²SCAN": 3.72, "HSE06": 4.09, "DD-PBE0": 5.0, "HISS": 4.89, "HSE06, relaxed": 4.13}, {"member": "cell 6, site 101", "r²SCAN": 2.79, "HSE06": 3.38, "DD-PBE0": 4.4, "HISS": 4.7, "HSE06, relaxed": 3.46}, {"member": "cell 7, site 148", "r²SCAN": 3.24, "HSE06": 3.65, "DD-PBE0": 4.58, "HISS": 4.62, "HSE06, relaxed": 3.68}, {"member": "cell 8, site 84", "note": "Its defect led to a lower form of the cell.", "r²SCAN": 3.48, "HSE06": 3.92, "DD-PBE0": 4.86, "HISS": 4.98, "HSE06, relaxed": 3.91}], "agreement": {"margin": 0.05, "all methods": {"on_each_member's_sign": {"agree": 8, "disagree": 0}, "on_each_pair's_order": {"agree": 22, "disagree": 5, "too_close_to_tell": 1}}, "HSE06 against r²SCAN": {"on_each_member's_sign": {"agree": 8, "disagree": 0}, "on_each_pair's_order": {"agree": 25, "disagree": 0, "too_close_to_tell": 3}, "mean_difference": 0.414, "mean_absolute_difference_as_percent_of_the_mean_size": 13.0, "mean_absolute_difference_in_changes_between_members_as_percent_of_their_mean_size": 17.9}, "DD-PBE0 against r²SCAN": {"on_each_member's_sign": {"agree": 8, "disagree": 0}, "on_each_pair's_order": {"agree": 25, "disagree": 1, "too_close_to_tell": 2}, "mean_difference": 1.35, "mean_absolute_difference_as_percent_of_the_mean_size": 42.3, "mean_absolute_difference_in_changes_between_members_as_percent_of_their_mean_size": 25.4}, "HISS against r²SCAN": {"on_each_member's_sign": {"agree": 8, "disagree": 0}, "on_each_pair's_order": {"agree": 22, "disagree": 5, "too_close_to_tell": 1}, "mean_difference": 1.37, "mean_absolute_difference_as_percent_of_the_mean_size": 43.1, "mean_absolute_difference_in_changes_between_members_as_percent_of_their_mean_size": 58.3}, "HSE06, relaxed against r²SCAN": {"on_each_member's_sign": {"agree": 8, "disagree": 0}, "on_each_pair's_order": {"agree": 25, "disagree": 1, "too_close_to_tell": 2}, "mean_difference": 0.459, "mean_absolute_difference_as_percent_of_the_mean_size": 14.4, "mean_absolute_difference_in_changes_between_members_as_percent_of_their_mean_size": 17.7}}}, {"quantity": "the formation energy at charge +1, in eV", "methods_and_checks": ["Plane-wave PAW DFT in our DFT code, in periodic amorphous cells of about 72 metal atoms that a learned potential quenched and r²SCAN relaxed. r²SCAN found the structures, and the hybrids are single points there. DD-PBE0 has 1/ε∞ of exact exchange, and HISS is a double range-separated hybrid. Each site is an O that was chosen for having the largest share of its cell's highest filled level in r²SCAN. \"HSE06, relaxed\" is no single point, but has each structure converged again in HSE06. At each charge DFT relaxed starting structures about the site. Where a first round of those gave a form of the wanted sort, with an even number of electrons, a learned potential proposed more. The lowest form of that sort was taken, which needn't be the lowest in the cell. Where hops were searched, it then settled, step by step, into any lower minimum that it reaches with its charge kept, either over less than 0.2 eV or, if that minimum is no hop away, by a way no higher than its lowest hop. The film wasn't annealed about it. No atom comes or goes, and charge 0 is the perfect film. At +2 two O are bonded, as a peroxide. The first starts lay within about 3.5 Å of the chosen O, and were followed wherever they relaxed to. At +1 one hole is trapped, within 4.2 Å of the chosen O, and may lie on other atoms. A single hole counts as trapped if two atoms have at least 0.45 of its spin in r²SCAN, by Hirshfeld's moments. r²SCAN tends to spread a hole, and to distort the film too little about it. It may find none where a hybrid would, and the hybrids' single points may bind one too weakly. That, or a missed form, would make the correlation energy U too low. So a hole was also relaxed in HSE06 directly, with the metals pushed back from one O near the defect, and the spin set there. It began from r²SCAN's lowest minimum, or from the form with no hole, and r²SCAN's starts may include its result. In \"HSE06, relaxed\", levels and comparisons between sites take the lower of the two forms, unless that hole went over 4.2 Å away. Where it's over 0.1 eV the lower, those comparisons leave out the other methods' values that involve this charge, as a film's means always do. They leave out those values in every method where HSE06's hole didn't stay at the defect, and r²SCAN's lies over 0.2 eV above one that spread or went elsewhere. A formation energy has the Fermi level at the same method's conduction edge and has Kumagai and Oba's correction for a charge's images. A level (q/q′) is the Fermi level at which those charges' lowest forms tie. Unless they say otherwise, levels are counted from the same method's conduction edge in the perfect cell, with its atoms at rest, so a positive one is in the band. The valence edge is that cell's highest filled level, and a level under it means that the holes would rather be in the band. Two charges' forms may lie at different places, and what is calculated from both then includes the energy of that move. A site that has no such form, as one that traps nothing, has no value. At 30 sites of ten such defects in three compositions, r²SCAN's search was repeated with up to twice the starts and other random shakes. Of their 55 forms, 51 kept their energy within 0.05 eV. The other four differed by 0.3 to 0.5 eV (20 to 35% of r²SCAN's mean gap), two each way, so a search can miss a lower form. In cells four times as large, relaxed again in r²SCAN at the lower cutoff and with no new search, 55 formation energies moved by 0.13 eV, and 39 levels by 0.12 (root mean squares; both about 9% of that gap). Those of charged added O, of two holes and of two trapped electrons moved by up to 0.5. One lone hole spread further there. At the same structures, 16 r²SCAN levels differed in VASP by 0.04 eV, and 47 formation energies by 0.08 (root mean squares; 3 and 6% of that gap). From each method's conduction edge, 27 two-electron levels of added O, and of N, F or Cl in an O's place, lay on average 0.60 eV higher in r²SCAN than in the RPA with G₀W₀'s edge, and 0.42 higher in HSE06 (20 and 14% of G₀W₀'s gap). DD-PBE0's and HISS's differed from the RPA's by 2 and 4% of it (root mean squares). No energy or level of this defect in an amorphous film was compared with a measurement, so those and their trends with composition are unchecked. We found no sound measured energy of a peroxide of In, Ga or Zn. In crystals, the enthalpies of making Li₂O₂, SrO₂ and BaO₂ from their metals' oxides and O₂ were compared with measured ones, at 298 K and with r²SCAN's harmonic modes. HSE06's were too high by 0.29 eV for each added O (a root mean square; 49% of their size), which misses our bar of 0.2 eV, DD-PBE0's by 49%, HISS's by 41% and r²SCAN's by 27%. HSE06's changes between metals were off by 17% of the measured changes, within our bar of 50%. In crystalline β-Ga₂O₃ a spin resonance is put down to a hole that traps itself on one O, though that is disputed. r²SCAN's search found none there, which is a miss. HSE06's direct relaxation was added after that, and so doesn't count, but traps one, with its level 0.14 eV (3% of the gap) over the valence edge. HSE06's gap of amorphous InGaZnO₄ is 21% under measured ones, and DD-PBE0's and HISS's are 8 to 9% over."], "members": [{"member": "cell 1, site 123", "r²SCAN": 1.77, "HSE06": 2.45, "DD-PBE0": 2.99, "HISS": 2.99, "HSE06, relaxed": 2.35}, {"member": "cell 2, site 95", "note": "Its defect led to a lower form of the cell.", "HSE06, relaxed": 2.33}, {"member": "cell 3, site 91", "r²SCAN": 1.82, "HSE06": 2.61, "DD-PBE0": 3.15, "HISS": 3.28, "HSE06, relaxed": 2.38}, {"member": "cell 4, site 93", "r²SCAN": 1.28, "HSE06": 1.63, "DD-PBE0": 2.08, "HISS": 2.13, "HSE06, relaxed": 1.66}, {"member": "cell 5, site 152", "HSE06, relaxed": 2.35}, {"member": "cell 6, site 101", "r²SCAN": 1.57, "HSE06": 2.03, "DD-PBE0": 2.53, "HISS": 2.67, "HSE06, relaxed": 2.06}, {"member": "cell 7, site 148", "HSE06, relaxed": 2.3}, {"member": "cell 8, site 84", "note": "Its defect led to a lower form of the cell.", "HSE06, relaxed": 2.34}], "agreement": {"margin": 0.05, "all methods": {"on_each_member's_sign": {"agree": 4, "disagree": 0}, "on_each_pair's_order": {"agree": 5, "disagree": 0, "too_close_to_tell": 1}}, "r²SCAN against HSE06, relaxed": {"on_each_member's_sign": {"agree": 4, "disagree": 0}, "on_each_pair's_order": {"agree": 5, "disagree": 0, "too_close_to_tell": 1}, "mean_difference": -0.502, "mean_absolute_difference_as_percent_of_the_mean_size": 23.8, "mean_absolute_difference_in_changes_between_members_as_percent_of_their_mean_size": 27.3}, "HSE06 against HSE06, relaxed": {"on_each_member's_sign": {"agree": 4, "disagree": 0}, "on_each_pair's_order": {"agree": 5, "disagree": 0, "too_close_to_tell": 1}, "mean_difference": 0.0675, "mean_absolute_difference_as_percent_of_the_mean_size": 4.6, "mean_absolute_difference_in_changes_between_members_as_percent_of_their_mean_size": 37.1}, "DD-PBE0 against HSE06, relaxed": {"on_each_member's_sign": {"agree": 4, "disagree": 0}, "on_each_pair's_order": {"agree": 5, "disagree": 0, "too_close_to_tell": 1}, "mean_difference": 0.575, "mean_absolute_difference_as_percent_of_the_mean_size": 27.2, "mean_absolute_difference_in_changes_between_members_as_percent_of_their_mean_size": 49.8}, "HISS against HSE06, relaxed": {"on_each_member's_sign": {"agree": 4, "disagree": 0}, "on_each_pair's_order": {"agree": 5, "disagree": 0, "too_close_to_tell": 1}, "mean_difference": 0.655, "mean_absolute_difference_as_percent_of_the_mean_size": 31.0, "mean_absolute_difference_in_changes_between_members_as_percent_of_their_mean_size": 53.9}}}]}